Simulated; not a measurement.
{"formula": "AuSnSb2", "space_group": "Cmmm", "property": "Mössbauer parameters", "of": {"nucleus": "197Au"}, "method": {"name": "r²SCAN+rVV10", "program": "dft", "known_error": "Those of linear gold(I) were 11 to 38% too small, and those of square-planar gold(III) up to 1.9 mm/s off, most of all where the measured one is near zero."}, "notes": ["Spin–orbit coupling is left out, which can move the gradients at and beside Au, Sn and Sb. In our tests it moved some heavy elements' by next to nothing, and Bi's in Bi₂Se₃ by over half.", "The line was fitted to shifts from −1.47 to +2.45 mm/s, so one outside that range may be further off."], "structure": {"cell": {"a": 5.904, "b": 8.298, "c": 4.148}, "sites": [["Au", "2a", 0, 0, 0], ["Sn", "2b", 0.5, 0, 0], ["Sb", "4j", 0, 0.2243, 0.5]], "relaxed_in": "r²SCAN+rVV10", "starting_structure": "a calculated one from the Alexandria database"}, "values": {"sites": {"Au": {"isomer_shift_mm_per_s": null, "quadrupole_splitting_mm_per_s": 1.19, "Vzz_1e21_V_per_m2": 10.8, "asymmetry": 0.51, "Vzz_axis": "along a (towards a neighbouring Sn)"}}}, "ground_state": {"method": "r²SCAN+rVV10", "program": "dft", "energy_above_hull_meV_per_atom": 88, "magnetic_order": "none"}, "notes_on_the_results": {"notes": ["The parameters are for atoms at rest. Velocities are for the γ ray of 77.3 keV. The splitting has the sign of eQVzz, for the ground level's tabulated quadrupole moment Q of +547 mb (Stone, IAEA, INDC(NDS)-0833, 2021).", "At Au the isomer shift comes out as +3.14 mm/s.", "By Löwdin's projections in the DFT code, Au's d orbitals hold 9.60 electrons, and dxy + dx²−y² − (dxz + dyz)/2 − dz² is −0.04, with z along the axis of Vzz. These counts move charge from anions to cations, so they compare only between sites with like neighbours, and to about 0.03 electron. A positive imbalance makes Vzz more positive, but uneven p orbitals, which aren't counted, often outweigh it.", "The isomer shift is against a source in Pt, from the density at the nucleus by a straight line that is fitted to the measured shifts of 12 sites. It misses those by nearly a fifth of their range, so the shift isn't given as a value.", "The remaining notes are on the crystal's structure and ground state.", "The crystal's relaxation began in space group P2/m with 4 atoms in the primitive cell, and ended within 0.03 Å of the higher symmetry of space group Cmmm."]}, "run_times": {"this_property": ["r²SCAN+rVV10 single point with electric field gradients (4 atoms, 9,856 k-points): 50 s on 16 vCPUs (Intel Xeon).", "r²SCAN+rVV10 single point with electric field gradients on a coarser k-mesh as a check (4 atoms, 3,840 k-points): 2.3 min on 4 vCPUs (Intel Xeon).", "r²SCAN+rVV10 single point (4 atoms, 2,016 k-points): 18 s on 16 vCPUs (Intel Xeon).", "Together these used 27 vCPU-minutes."]}}